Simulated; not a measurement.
{"material": "amorphous SiO₂/largely crystalline HfO₂ with an oxide layer of 75% Zr and 25% P", "family": "dipole layers between amorphous silica and largely crystalline hafnia", "design": {"dopant": "P", "codopant": "Zr", "share": 75}, "added_cations_1e14_per_cm2": {"P": 1.81, "Zr": 5.44}, "method": "Learned potentials made this structure. NEP89 quenched the two films, and PET-MAD relaxed them, and then, with every mass set to 25 u, melted the middle of the stack at 5000 K, held it at 3200 K for 4.5 ps, cooled it to 1400 K in 9 ps and then to 100 K, and relaxed it. r²SCAN at 500 eV (PAW, Γ point, dipole correction) then relaxed it for up to 12 steps, towards 0.12 eV/Å. Atoms tagged 0 stayed where the potentials put them, and those tagged 2 moved as one body. The undoped stacks' and crystalline oxides' values were calculated beforehand in the DFT code, with the same PAW files. A threshold shift is the vacuum step of a blank, which is the same stack with a layer of HfO₂, less this stack's. In trials with P alone, no chain of bonds joined the silica to the hafnia in 3 of 16 cells. The shift of such a cell is that of two separate faces with the oxide between them, and not of a bonded gate stack.", "check_against_measurements": "This method missed its check: for six elements, differences between mean shifts were 0.32 V off, where 0.25 was allowed and predicting no change gives 0.44. That supports a large change's direction, and not its size. The other quantities are unchecked. No measured shift was compared for P. No measured shift was compared for Zr.", "limits": "There is no silicon channel, gate metal or fixed charge, and the layer was put at the interface by hand. The potentials have no explicit long-range electrostatics. PET-MAD's energies favour large dipoles more than r²SCAN's do, so it probably exaggerates differences between layers. The slab's free faces can set its gap. The melt's height is fixed by an assumed volume for each oxide, which the added thickness mostly repeats.", "note": "This is one small glass. Its step scatters from glass to glass by 0.6 to 1.2 V, depending on the layer, so only the mean of many is a prediction. A state's shares are as the DFT code divides it among the atoms, and another division would give other shares.", "zero_of_the_shifts": "The blank only adds HfO₂ to HfO₂, which should shift nothing, yet its vacuum step lies 0.26 ± 0.05 V from that of the stack with no layer, for an unknown cause. So the zero of these shifts is unsure by about that much, and those from the blank were mostly more negative than the measured ones. This layer's mean shift is negative from the blank and positive from the stack with no layer, so the calculation doesn't show which way it moves a threshold.", "threshold_shift_of_all_cells_V": {"mean": -0.114, "standard_error": 0.075, "cells": 125, "mean_from_the_stack_with_no_layer": 0.138}, "r2SCAN": {"vacuum_step_hafnia_less_silica_eV": -0.34, "slab_gap_eV": 4.36, "highest_filled_state_shares": {"O": 0.95, "Si": 0.0, "Hf": 0.03, "Zr": 0.02, "P": 0.0}, "lowest_empty_state_shares": {"O": 0.38, "Si": 0.0, "Hf": 0.58, "Zr": 0.04, "P": 0.0}, "threshold_shift_V": -0.114, "largest_force_left_eV_per_angstrom": 0.086, "dopants": {"P": {"effective_coordination_number": 3.99, "oxygen_bond_angstrom": 1.53, "share_of_its_oxygens_on_Si": 0.38, "share_of_its_oxygens_on_Hf": 0.25}, "Zr": {"effective_coordination_number": 5.0, "oxygen_bond_angstrom": 2.064, "share_of_its_oxygens_on_Si": 0.36, "share_of_its_oxygens_on_Hf": 0.48}}, "Si_O_Si_bridges": 40, "oxygens_on_one_Si": 16, "O_O_bonds": 0}, "structure_from_the_learned_potentials": {"cell_angstrom": [10.5, 10.5, 30.0], "elements": "O O Si Si Si O O O Si O O Si O O Si O Si O Si Si O O O O O Si O Si O O O O Si O Si Si O O Si O O O O Si O O O O O O Si O O Si O O O O O O Si O Si O Si Si O O O Si Si O O O O O O O Hf O O Hf O Hf O Hf Hf O Hf O Hf Hf O O Hf O O O Hf O O O O O O Hf O O Hf O O Hf O O Hf O Hf O Hf O Hf Hf Hf O Hf O Hf O O O Hf O O O O O O O O O Hf O O Hf Zr O Zr O O P Zr O O P O O O O O O Zr O O O O O O Zr Zr", "tags": "1110001110011001101110100001111000000010001001111010111100111110101110002211112111212211122112112221222112211121111121111221221112121211221111121111111111111111111111111", "positions_angstrom": [[6.527, 1.14, 11.057], [10.141, 1.154, 9.739], [3.557, 8.786, 14.145], [5.177, 0.056, 7.081], [10.236, 8.836, 7.467], [8.065, 0.122, 8.78], [6.39, 3.245, 12.729], [1.693, 0.208, 10.757], [6.208, 4.716, 12.147], [1.141, 4.42, 7.861], [4.697, 5.555, 5.9], [1.069, 4.294, 10.887], [7.691, 1.096, 13.445], [2.021, 5.082, 5.496], [1.091, 3.98, 6.294], [2.96, 9.302, 12.708], [6.414, 1.616, 12.629], [6.965, 6.523, 7.044], [9.272, 10.283, 9.768], [4.744, 4.055, 9.505], [1.252, 5.723, 10.046], [5.476, 10.496, 8.644], [8.056, 7.087, 9.424], [4.266, 1.364, 6.682], [8.49, 2.088, 7.051], [3.159, 6.142, 6.026], [2.283, 10.496, 5.71], [5.294, 0.94, 9.984], [9.91, 4.352, 11.076], [1.414, 2.866, 10.177], [5.122, 8.33, 13.868], [9.384, 10.019, 6.671], [2.674, 8.983, 6.224], [4.204, 9.258, 6.802], [2.622, 1.268, 6.694], [8.585, 3.684, 6.708], [8.774, 4.814, 7.888], [2.877, 6.382, 7.613], [1.274, 1.317, 9.662], [6.706, 0.15, 6.475], [2.934, 7.616, 5.342], [1.292, 8.655, 7.056], [8.679, 0.379, 15.797], [8.154, 0.487, 7.202], [1.854, 2.555, 6.116], [8.7, 9.36, 10.979], [3.236, 4.513, 9.299], [5.174, 4.711, 10.924], [1.628, 4.293, 12.375], [9.471, 7.399, 7.274], [4.479, 4.746, 16.267], [7.084, 4.106, 6.117], [6.932, 7.802, 11.918], [8.684, 1.553, 14.64], [4.902, 2.45, 9.504], [7.669, 7.626, 14.556], [10.009, 3.853, 5.861], [5.543, 4.683, 8.264], [5.108, 1.111, 13.403], [9.354, 6.805, 11.645], [8.197, 7.803, 10.909], [6.012, 5.85, 13.265], [2.875, 0.185, 11.879], [2.164, 1.002, 8.254], [6.443, 7.453, 13.483], [2.068, 5.464, 8.677], [0.374, 4.025, 15.567], [4.155, 0.306, 10.903], [4.703, 3.47, 15.326], [8.352, 6.4, 7.906], [6.032, 5.204, 6.79], [10.206, 9.215, 9.048], [9.403, 3.236, 23.013], [1.897, 10.097, 22.394], [6.905, 1.81, 21.921], [7.778, 8.823, 20.865], [5.698, 0.715, 16.233], [10.17, 5.006, 21.006], [3.34, 8.497, 22.843], [0.311, 1.507, 17.28], [8.12, 8.183, 17.277], [1.076, 6.712, 20.404], [9.982, 8.58, 24.658], [5.975, 3.586, 21.658], [1.928, 1.502, 24.319], [3.109, 1.46, 22.656], [9.074, 8.452, 19.125], [4.979, 5.636, 21.441], [3.555, 1.65, 19.286], [4.157, 3.279, 22.809], [8.714, 1.318, 22.808], [3.579, 8.643, 19.042], [0.255, 8.554, 20.437], [6.838, 4.653, 23.554], [5.917, 10.305, 21.715], [2.508, 3.437, 18.914], [9.794, 6.93, 22.772], [7.24, 7.643, 24.584], [5.965, 6.517, 23.632], [2.195, 10.275, 19.239], [9.908, 10.072, 22.518], [1.532, 3.452, 22.52], [2.009, 8.548, 24.473], [10.124, 1.817, 21.132], [4.898, 4.429, 17.796], [0.654, 6.823, 24.233], [1.751, 6.712, 22.534], [4.518, 1.03, 20.964], [6.552, 6.882, 17.327], [2.387, 5.004, 20.838], [1.92, 4.928, 24.542], [0.62, 0.047, 20.658], [2.116, 1.711, 20.795], [2.254, 2.408, 15.243], [1.861, 6.876, 16.382], [8.072, 5.374, 17.115], [8.748, 5.14, 22.774], [10.408, 6.774, 15.796], [0.899, 3.418, 20.494], [0.128, 3.97, 18.619], [3.93, 5.096, 19.409], [3.051, 5.073, 22.834], [0.54, 3.285, 24.214], [2.345, 6.585, 18.76], [8.41, 8.44, 23.179], [9.924, 1.32, 24.501], [6.209, 7.368, 20.618], [7.664, 4.428, 20.928], [4.978, 6.871, 18.916], [7.407, 10.233, 23.177], [1.518, 3.143, 17.09], [9.944, 5.111, 24.554], [2.585, 8.568, 17.225], [5.424, 8.288, 22.396], [7.428, 6.745, 22.216], [2.962, 8.049, 20.869], [3.97, 6.664, 23.894], [4.336, 10.421, 23.081], [7.079, 0.074, 18.191], [10.018, 6.624, 19.048], [8.774, 4.84, 19.163], [5.332, 9.105, 20.108], [4.822, 3.336, 20.052], [0.716, 10.17, 24.107], [8.811, 1.247, 17.859], [4.576, 0.058, 18.345], [1.544, 10.283, 16.736], [2.526, 1.446, 12.851], [7.499, 6.654, 19.241], [9.05, 5.31, 11.915], [1.222, 2.761, 13.655], [8.335, 2.963, 15.392], [8.248, 2.939, 18.562], [5.792, 10.274, 17.425], [3.34, 10.078, 15.168], [10.391, 9.128, 17.497], [10.086, 1.752, 13.843], [2.735, 7.514, 14.752], [2.919, 1.54, 17.281], [7.642, 5.041, 11.375], [9.396, 8.677, 15.72], [2.808, 5.044, 16.409], [5.593, 8.778, 17.123], [9.178, 5.017, 13.386], [0.578, 9.602, 15.152], [9.475, 0.053, 19.379], [5.321, 6.097, 15.948], [9.12, 4.855, 15.478], [4.158, 1.525, 15.091]]}, "structure_after_r2SCAN": {"cell_angstrom": [10.5, 10.5, 30.0], "elements": "O O Si Si Si O O O Si O O Si O O Si O Si O Si Si O O O O O Si O Si O O O O Si O Si Si O O Si O O O O Si O O O O O O Si O O Si O O O O O O Si O Si O Si Si O O O Si Si O O O O O O O Hf O O Hf O Hf O Hf Hf O Hf O Hf Hf O O Hf O O O Hf O O O O O O Hf O O Hf O O Hf O O Hf O Hf O Hf O Hf Hf Hf O Hf O Hf O O O Hf O O O O O O O O O Hf O O Hf Zr O Zr O O P Zr O O P O O O O O O Zr O O O O O O Zr Zr", "tags": "1110001110011001101110100001111000000010001001111010111100111110101110002211112111212211122112112221222112211121111121111221221112121211221111121111111111111111111111111", "positions_angstrom": [[6.617, 1.097, 10.946], [10.161, 1.122, 9.799], [3.639, 8.546, 13.997], [5.177, 0.056, 7.081], [10.236, 8.836, 7.467], [8.065, 0.122, 8.78], [6.546, 3.113, 12.654], [1.746, 0.11, 10.709], [6.293, 4.575, 12.08], [1.141, 4.42, 7.861], [4.697, 5.555, 5.9], [1.133, 4.244, 10.87], [7.898, 0.929, 13.257], [2.021, 5.082, 5.496], [1.091, 3.98, 6.294], [3.042, 9.102, 12.568], [6.579, 1.487, 12.54], [6.965, 6.523, 7.044], [9.264, 10.269, 9.781], [4.74, 4.02, 9.489], [1.288, 5.703, 10.062], [5.476, 10.496, 8.644], [8.057, 7.077, 9.398], [4.266, 1.364, 6.682], [8.49, 2.088, 7.051], [3.159, 6.142, 6.026], [2.283, 10.496, 5.71], [5.324, 0.923, 9.968], [9.97, 4.268, 10.984], [1.478, 2.805, 10.179], [5.215, 8.148, 13.787], [9.384, 10.019, 6.671], [2.674, 8.983, 6.224], [4.204, 9.258, 6.802], [2.622, 1.268, 6.694], [8.585, 3.684, 6.708], [8.774, 4.814, 7.888], [2.877, 6.382, 7.613], [1.299, 1.264, 9.676], [6.706, 0.15, 6.475], [2.934, 7.616, 5.342], [1.292, 8.655, 7.056], [8.887, 0.097, 15.616], [8.154, 0.487, 7.202], [1.854, 2.555, 6.116], [8.723, 9.308, 10.977], [3.238, 4.492, 9.278], [5.185, 4.612, 10.925], [1.685, 4.22, 12.358], [9.471, 7.399, 7.274], [4.688, 4.448, 16.072], [7.084, 4.106, 6.117], [6.986, 7.692, 11.878], [8.906, 1.285, 14.474], [4.877, 2.415, 9.486], [7.787, 7.451, 14.472], [10.009, 3.853, 5.861], [5.543, 4.683, 8.264], [5.302, 0.899, 13.287], [9.4, 6.707, 11.558], [8.243, 7.747, 10.885], [6.131, 5.697, 13.202], [2.953, 0.022, 11.802], [2.164, 1.002, 8.254], [6.541, 7.289, 13.432], [2.068, 5.464, 8.677], [0.583, 3.74, 15.406], [4.234, 0.189, 10.854], [4.944, 3.195, 15.108], [8.352, 6.4, 7.906], [6.032, 5.204, 6.79], [10.206, 9.215, 9.048], [9.653, 2.837, 22.805], [2.148, 9.698, 22.187], [7.16, 1.409, 21.696], [8.015, 8.446, 20.68], [5.89, 0.375, 16.034], [10.407, 4.616, 20.81], [3.59, 8.098, 22.635], [0.545, 1.156, 17.11], [8.347, 7.885, 17.132], [1.33, 6.322, 20.199], [10.232, 8.182, 24.45], [6.226, 3.18, 21.462], [2.178, 1.103, 24.112], [3.359, 1.062, 22.449], [9.33, 8.058, 18.957], [5.231, 5.242, 21.241], [3.823, 1.311, 19.102], [4.407, 2.88, 22.601], [8.965, 0.919, 22.601], [3.832, 8.285, 18.839], [0.512, 8.159, 20.259], [7.089, 4.254, 23.346], [6.173, 9.913, 21.51], [2.744, 3.076, 18.729], [10.044, 6.532, 22.564], [7.491, 7.245, 24.376], [6.215, 6.118, 23.425], [2.43, 9.882, 19.025], [10.158, 9.673, 22.31], [1.783, 3.054, 22.312], [2.259, 8.15, 24.265], [10.377, 1.425, 20.923], [5.08, 4.051, 17.587], [0.905, 6.424, 24.025], [2.002, 6.314, 22.326], [4.774, 0.655, 20.767], [6.788, 6.574, 17.16], [2.632, 4.619, 20.638], [2.171, 4.529, 24.334], [0.869, -0.348, 20.454], [2.368, 1.325, 20.583], [2.482, 2.198, 15.104], [2.049, 6.543, 16.196], [8.272, 5.05, 16.944], [8.998, 4.742, 22.566], [10.585, 6.46, 15.596], [1.138, 3.029, 20.303], [0.36, 3.612, 18.436], [4.17, 4.73, 19.22], [3.302, 4.674, 22.626], [0.79, 2.886, 24.006], [2.595, 6.202, 18.555], [8.661, 8.041, 22.972], [10.174, 0.921, 24.293], [6.446, 6.98, 20.427], [7.896, 4.041, 20.715], [5.233, 6.497, 18.722], [7.658, 9.835, 22.969], [1.72, 2.804, 16.937], [10.194, 4.712, 24.346], [2.85, 8.193, 17.021], [5.675, 7.89, 22.188], [7.677, 6.35, 22.007], [3.232, 7.653, 20.66], [4.22, 6.265, 23.687], [4.586, 10.022, 22.873], [7.289, -0.228, 17.993], [10.283, 6.238, 18.838], [9.003, 4.474, 18.977], [5.587, 8.73, 19.898], [5.074, 2.959, 19.844], [0.966, 9.771, 23.899], [9.045, 0.886, 17.687], [4.802, -0.282, 18.161], [1.784, 9.927, 16.579], [2.706, 1.286, 12.782], [7.766, 6.305, 19.06], [9.082, 5.208, 11.806], [1.388, 2.602, 13.571], [8.568, 2.688, 15.226], [8.491, 2.581, 18.367], [6.011, 9.949, 17.232], [3.446, 9.821, 15.03], [10.662, 8.729, 17.319], [10.319, 1.475, 13.691], [2.841, 7.237, 14.541], [3.145, 1.204, 17.09], [7.685, 4.936, 11.236], [9.609, 8.363, 15.559], [3.029, 4.755, 16.181], [5.817, 8.452, 16.943], [9.187, 4.892, 13.271], [0.759, 9.327, 14.989], [9.716, -0.346, 19.183], [5.531, 5.807, 15.807], [9.321, 4.58, 15.323], [4.334, 1.269, 14.967]]}, "run_times": ["melt and quench of 2 cells with the learned potential PET-MAD, 64 runs (169 atoms): 2,249 to 5,240 s each on 4 vCPUs (AMD EPYC, Intel Xeon).", "r²SCAN relaxation, 126 runs (169 atoms): 118 to 813 s each on 16 vCPUs (AMD EPYC, Intel Xeon).", "HSE06 single point, 3 runs (169 atoms): 500 to 731 s each on 16 vCPUs (AMD EPYC)."]}